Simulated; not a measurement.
{"reaction": "BiMe3 + NH3 → BiMe2(NH2) + CH4", "what": "Exchange of Me in trimethylbismuth with NH3, in the gas", "ligands": {"Me": "methyl", "NH2": "amido"}, "about": "Each species is calculated as one uncharged molecule in vacuum, in its lowest form found, whatever its form in a real solid, liquid or vapour. Molecules are chosen to fill series, and some have never been made.", "series": ["Exchange of Me in MMe3 with NH3, in the gas", "Exchange of X in BiX3 with NH3, in the gas", "Exchange of Me in BiMe3 with a co-reactant, in the gas"], "method": {"program": "The DFT code, in Gaussian basis sets, with all electrons and scalar relativity (X2C).", "structures": "Shapes, conformers and spins were searched with the learned potential OrbMol-v2. The lowest few of each spin were then relaxed in PBE0-D3(BJ), which also gave the harmonic vibrations. That used x2c-TZVPPall on C and H, and the energies' basis on other atoms.", "energies": "Single points on those structures, each with a search for lower electronic states, in x2c-TZVPPall (quadruple zeta from K on) with added diffuse functions, and with no counterpoise correction. Open shells are unrestricted, and so is a singlet where that lowers it. Each species has the spin that is lowest in ωB97M-V, which is the main method. ωB97M(2) is a double hybrid.", "CCSD(T)": "On restricted Hartree–Fock orbitals, in x2c-TZVPPall, plus MP2's change on going to x2c-QZVPPall with added diffuse functions. Hf to Hg instead have cc-pwCVTZ-PP and cc-pwCVQZ-PP, with core potentials. The valence is correlated, with any shells just under it, and the rest is frozen. It isn't extrapolated to a complete basis.", "thermal_terms": "An ideal gas at 1 bar, of rigid rotors with PBE0-D3(BJ)'s unscaled harmonic vibrations. The entropy of modes under about 100 cm⁻¹ is damped by Grimme's formula. Only one conformer counts, so entropies and free energies of floppy molecules are rough. All the methods share these terms, and the spin–orbit shift.", "charges_and_bond_orders": "Intrinsic charges and spin populations come from the DFT code's own form of intrinsic atomic orbitals, and bond orders are Wiberg–Mayer indices in similar orbitals.", "spin_orbit_coupling": "Its shift is that of self-consistent two-component PBE0, in a triple-zeta basis with spin–orbit core potentials on heavy atoms. A light degenerate radical has its first-order lowering instead, and a free F, Cl or Br atom has its hydride's shift plus that lowering (an atom's from the DFT code's built-in PBE atom)."}, "check_against_measurements": "This reaction counts as unchecked, as the check had too few cases like it. On 30 measured exchange enthalpies (nearly all the mean, per ligand, of replacing all of a centre's halides, methyls or hydrides with HF or water), ωB97M-V is off by a mean of 5 kJ/mol (11%), and passes the marks that were set beforehand.", "check_of_the_search": "Of 139 random reactions that were searched again, with 2.5 times the effort and other random starts, 0 of 263 species and 2 of 32 saddles came out over 4 kJ/mol lower. The largest fall in a barrier was 41 kJ/mol (13%). The reaction enthalpies moved by a mean of 0.1 kJ/mol (0.04%). That leaves out 1 whose repeat hadn't ended.", "products_less_reactants": {"enthalpy_at_298_K_kJ_per_mol": {"ωB97M-V": -9.9, "PBE0-D3(BJ)": -7.7, "r²SCAN-D4": -14.3, "ωB97M(2)": -11.1, "CCSD(T)": -9.0}, "agreement": "The 5 values agree on its sign. They span 7 kJ/mol, or 67% of ωB97M-V's.", "its_parts_kJ_per_mol": {"ωB97M-V electronic energy": -9.4, "spin–orbit shift": 1.4, "PBE0-D3(BJ) zero-point energy": -1.6, "heating to 298 K": -0.3}, "PBE0-D3(BJ)_entropy_at_298_K_J_per_mol_K": 6, "ωB97M-V_Gibbs_energy_at_1_bar_kJ_per_mol": {"298 K": -12, "500 K": -13, "700 K": -14}, "D3(BJ)_dispersion's_part_of_PBE0's_value_kJ_per_mol": 1.3}, "barrier": {"path": "One step, in the reactant's spin, in which one molecule of the co-reactant binds to the centre, and passes a hydrogen to the leaving ligand's donor atom. No other mechanism was searched, and one may be faster. Any complex of the two reactants isn't calculated here. Where a Lewis acid meets a base such as NH3 or H2O, the barrier from their complex can be higher by 100 kJ/mol or more.", "search": "It's the lowest found in 16 tries with the learned potential OrbMol-v2, refined in PBE0-D3(BJ). Only the potential's own saddle, which lies close by, was followed downhill to both sides.", "check_against_measurements": "This kind of step is unchecked, as the check had no such case. A check on 9 measured activation energies (of β-hydride elimination from alkyls of B, Al and Ga, and of the decay of SiH4, Si2H6 and GeH4) missed its marks, as only 5 gave a saddle in PBE0. With ωB97M-V added for such saddles, 9 of the same cases give one, and ωB97M-V is off by a mean of 10 kJ/mol (6.3%), and most on Si2H6, whose saddle lies under its products. Its changes between like molecules are 83% off, and too few are clear for a verdict.", "from_the_separate_reactants_to_the_saddle_without_tunnelling": {"enthalpy_at_298_K_kJ_per_mol": {"ωB97M-V": 178.1, "PBE0-D3(BJ)": 165.0, "r²SCAN-D4": 159.1, "ωB97M(2)": 182.6, "CCSD(T)": 184.1}, "agreement": "The 5 values agree on its sign. They span 25 kJ/mol, or 14% of ωB97M-V's.", "its_parts_kJ_per_mol": {"ωB97M-V electronic energy": 188.9, "spin–orbit shift": 0.9, "PBE0-D3(BJ) zero-point energy": -8.1, "heating to 298 K": -3.5}, "PBE0-D3(BJ)_entropy_at_298_K_J_per_mol_K": -134, "ωB97M-V_Gibbs_energy_at_1_bar_kJ_per_mol": {"298 K": 218, "500 K": 245, "700 K": 272}, "D3(BJ)_dispersion's_part_of_PBE0's_value_kJ_per_mol": -9.5}, "saddle_in_PBE0-D3(BJ)": {"imaginary_wavenumber_cm⁻¹": 830, "breaking": [{"bond": "N–H", "length_Å": 1.143, "order": 0.59}, {"bond": "Bi–C", "length_Å": 2.83, "order": 0.29}], "forming": [{"bond": "C–H", "length_Å": 1.634, "order": 0.27}, {"bond": "Bi–N", "length_Å": 2.311, "order": 0.54}], "moving_hydrogen's_intrinsic_charge_e": 0.29, "centre's_intrinsic_charge_e": 0.93, "atoms_Å": "Bi 0.000 0.000 0.000; C -1.927 -1.947 0.711; H -1.078 -2.640 0.705; H -2.519 -2.152 -0.187; H -2.540 -2.225 1.580; C 0.804 2.131 0.310; H 0.232 2.847 -0.280; H 1.843 2.152 -0.026; H 0.769 2.416 1.362; C 1.020 -0.664 1.875; H 0.549 -0.168 2.723; H 0.923 -1.742 1.979; H 2.069 -0.370 1.824; N -1.899 0.761 1.076; H -2.100 -0.363 1.074; H -2.546 1.312 0.524; H -1.765 1.206 1.977"}}, "rates": {"method": "Transition-state theory for this one path, with no tunnelling or recrossing, for a free precursor molecule in 100 Pa of the co-reactant. It's capped where the step or its reverse would outrun the collisions of hard spheres 5 Å across. Where the two bind by over about 90 kJ/mol, most of the precursor can be held as their complex, and reacts more slowly than this. It's the forward rate alone, in the high-pressure limit, so a small molecule at a reactor's pressure can be far slower, and a surface far faster. The rates aren't checked against measurements, and an error of 10 kJ/mol changes one 8-fold at 300 °C. The methods share their entropies, whose error can be tenfold too, and isn't in the spread.", "200 °C": {"log10_of_the_rate_per_s": {"ωB97M-V": -16.7, "PBE0-D3(BJ)": -15.3, "r²SCAN-D4": -14.6, "ωB97M(2)": -17.2, "CCSD(T)": -17.4}, "spread_across_methods_in_powers_of_ten": 2.8, "in_ωB97M-V": {"set_by": "the saddle", "ΔH_kJ_per_mol": 179, "log10_of_the_prefactor_of_exp(−ΔH/RT)_per_s": 3.1}}, "300 °C": {"log10_of_the_rate_per_s": {"ωB97M-V": -13.2, "PBE0-D3(BJ)": -12.0, "r²SCAN-D4": -11.5, "ωB97M(2)": -13.6, "CCSD(T)": -13.7}, "spread_across_methods_in_powers_of_ten": 2.3, "in_ωB97M-V": {"set_by": "the saddle", "ΔH_kJ_per_mol": 180, "log10_of_the_prefactor_of_exp(−ΔH/RT)_per_s": 3.3}}, "400 °C": {"log10_of_the_rate_per_s": {"ωB97M-V": -10.7, "PBE0-D3(BJ)": -9.7, "r²SCAN-D4": -9.2, "ωB97M(2)": -11.0, "CCSD(T)": -11.2}, "spread_across_methods_in_powers_of_ten": 1.9, "in_ωB97M-V": {"set_by": "the saddle", "ΔH_kJ_per_mol": 182, "log10_of_the_prefactor_of_exp(−ΔH/RT)_per_s": 3.4}}}, "species": [{"species": "BiMe3", "name": "trimethylbismuth", "formula": "C3H9Bi", "spin": "singlet", "starts_relaxed": {"by the learned potential": 16, "by DFT, until clearly higher": 1}, "in_PBE0-D3(BJ)": {"bonds_to_the_centre": [{"ligand": "Me", "count": 3, "distances_Å": {"Bi–C": 2.25}, "bond_order": 0.95, "relaxed_force_constant_N_per_m": 184, "ligand's_intrinsic_charge_e": -0.24}], "angles_degrees": {"C–Bi–C": [93]}, "centre's_charge_e": {"intrinsic": 0.73, "Bader": 0.95}, "dipole_moment_D": 0.17, "highest_filled_level_eV": -6.57, "orbital_gap_eV": 6.4, "zero_point_energy_kJ_per_mol": 281.8, "entropy_at_298_K_J_per_mol_K": 369, "strongest_harmonic_infrared_bands_[cm⁻¹,km/mol]": [[480, 63], [793, 44], [1452, 20], [3060, 51], [3165, 46]], "atoms_Å": "Bi 0.000 0.000 0.000; C -1.318 -0.946 1.559; H -0.726 -1.134 2.454; H -1.716 -1.884 1.177; H -2.142 -0.273 1.796; C 0.894 1.454 1.467; H 0.165 2.229 1.701; H 1.780 1.912 1.029; H 1.167 0.918 2.375; C 1.645 -1.505 0.310; H 1.820 -1.622 1.378; H 1.349 -2.460 -0.122; H 2.554 -1.155 -0.178"}}, {"species": "NH3", "name": "ammonia", "formula": "H3N", "smiles": "N", "spin": "singlet"}, {"species": "BiMe2(NH2)", "name": "amidodimethylbismuth", "formula": "C2H8BiN", "spin": "singlet", "starts_relaxed": {"by the learned potential": 24, "by DFT, until clearly higher": 2}, "in_PBE0-D3(BJ)": {"bonds_to_the_centre": [{"ligand": "Me", "count": 1, "distances_Å": {"Bi–C": 2.24}, "bond_order": 0.94, "relaxed_force_constant_N_per_m": 188, "ligand's_intrinsic_charge_e": -0.24}, {"ligand": "Me", "count": 1, "distances_Å": {"Bi–C": 2.255}, "bond_order": 0.92, "relaxed_force_constant_N_per_m": 176, "ligand's_intrinsic_charge_e": -0.26}, {"ligand": "NH2", "count": 1, "distances_Å": {"Bi–N": 2.149}, "bond_order": 0.88, "relaxed_force_constant_N_per_m": 208, "ligand's_intrinsic_charge_e": -0.38}], "angles_degrees": {"C–Bi–C": [92], "C–Bi–N": [92, 97]}, "centre's_charge_e": {"intrinsic": 0.88, "Bader": 1.13}, "dipole_moment_D": 1.4, "highest_filled_level_eV": -6.76, "orbital_gap_eV": 6.3, "zero_point_energy_kJ_per_mol": 253.4, "entropy_at_298_K_J_per_mol_K": 381, "strongest_harmonic_infrared_bands_[cm⁻¹,km/mol]": [[474, 32], [486, 26], [506, 70], [649, 39], [3058, 28]], "atoms_Å": "Bi 0.000 0.000 0.000; C -1.449 -0.048 1.707; H -2.458 -0.125 1.302; H -1.356 0.864 2.297; H -1.236 -0.915 2.330; C -1.135 1.653 -1.031; H -2.195 1.401 -1.040; H -0.990 2.589 -0.490; H -0.772 1.766 -2.052; N -0.984 -1.652 -0.961; H -0.457 -1.944 -1.776; H -1.900 -1.375 -1.298"}}, {"species": "CH4", "name": "methane", "formula": "CH4", "smiles": "C", "spin": "singlet"}], "run_times": ["search over shapes, conformers and spins, with the learned potential OrbMol-v2, 4 runs (4 to 13 atoms): 11 to 46 s each on 4 vCPUs (AMD EPYC).", "PBE0-D3(BJ) relaxations and vibrations, in the DFT code (13 atoms): 54 s on 8 vCPUs (AMD EPYC).", "single points in four functionals, with PBE0's charges and bond orders, in the DFT code, 2 runs (13 to 17 atoms): 56 to 115 s each on 8 vCPUs (AMD EPYC).", "PBE0-D3(BJ) relaxations and vibrations, in the DFT code, 3 runs (4 to 12 atoms): 7 to 266 s each on 4 vCPUs (AMD EPYC).", "single points in four functionals, with PBE0's charges and bond orders, in the DFT code, 3 runs (4 to 12 atoms): 14 to 97 s each on 4 vCPUs (AMD EPYC).", "PBE0 single points without and with spin–orbit coupling, in the DFT code, 5 runs (4 to 17 atoms): 3 to 10 s each on 4 vCPUs (AMD EPYC).", "CCSD(T) in a triple-zeta basis, and MP2 in a quadruple-zeta one, in the DFT code, 3 runs (12 to 17 atoms): 38 to 122 s each on 16 vCPUs (AMD EPYC).", "CCSD(T) in a triple-zeta basis, and MP2 in a quadruple-zeta one, in the DFT code, 2 runs (4 to 5 atoms): 3 to 5 s each on 4 vCPUs (AMD EPYC).", "search for the saddle point, with the learned potential OrbMol-v2 (17 atoms): 229 s on 4 vCPUs (AMD EPYC).", "PBE0-D3(BJ) saddle search and vibrations, in the DFT code (17 atoms): 114 s on 8 vCPUs (AMD EPYC)."]}